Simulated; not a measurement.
{"formula": "Sr2LaSbO6", "space_group": "P2_1/c", "property": "surface energy and band edges", "of": {"face": "(1 0 -1)", "termination": "O, with O at 0.29 Å and O at 0.79 Å beneath it as cut"}, "method": {"name": "r²SCAN on a slab, with HSE06 for the band edges that are marked so", "program": "dft", "known_error": "In our tests on ten faces, ionisation energies were on average 0.4 eV off in HSE06 and 0.8 in r²SCAN, and up to 1.1 and 1.7 too low (MgO), and seven faces' affinities 0.3 and 0.4 eV off on average, and up to 0.9 and 1.2; the surface energy is untested."}, "notes": ["The band edges are the crystal's own, and leave out the face's states in the gap.", "The cut breaks 11.7 Sr–O (2.52 to 2.83 Å), 3.9 La–O (2.39 Å) and 3.9 Sb–O (2.00 Å) bonds per nm², for the two new faces together.", "The slab is bare and stoichiometric. A learned potential (PET-OMat) chose its cut and starting positions, from which r²SCAN relaxed it, with its middle held. A reconstruction may have been missed.", "The values leave out spin–orbit coupling.", "The remaining notes are on the crystal's structure and ground state.", "The gap in r²SCAN is typically 20 to 30% too narrow, by our tests."], "caution": "Some of these results are doubtful; see the notes after them.", "values": {"surface_energy_J_per_m2": 1.08, "ionisation_energy_eV": 5.64, "electron_affinity_eV": 1.14, "ionisation_energy_hse06_eV": 6.37, "electron_affinity_hse06_eV": 0.85, "gap_at_face_eV": 3.25, "filled_surface_states_above_valence_top_eV": 0.19, "empty_surface_states_below_conduction_bottom_eV": 1.06, "tensile_surface_stress_averaged_over_directions_N_per_m": 1.6, "outer_atoms_move_out_from_slab_middle_A": {"O": -0.39}}, "structure": {"cell": {"a": 5.907, "b": 6.055, "c": 10.266, "beta": 124.69}, "sites": [["Sr", "4e", 0.2618, 0.0444, 0.7492], ["La", "2a", 0, 0, 0], ["Sb", "2d", 0.5, 0, 0.5], ["O", "4e", 0.1792, 0.0369, 0.2742], ["O", "4e", 0.2745, 0.6859, 0.0463], ["O", "4e", 0.3758, 0.229, 0.0557]], "relaxed_in": "r²SCAN", "starting_structure": "a calculated one from the Materials Project", "slab": {"atoms": 60, "thickness_A": 17.7, "surface_cell": {"a": 6.05, "b": 8.44, "gamma": 90.0}}}, "ground_state": {"method": "r²SCAN", "program": "dft", "energy_above_hull_meV_per_atom": 0, "magnetic_order": "none"}, "notes_on_the_results": {"notes": ["The surface stress isn't converged with thickness: a thinner slab gives 2.0 N/m.", "The remaining notes are on the crystal's structure and ground state.", "Learned potentials relaxed some other structures of this formula and put them higher, and DFT didn't calculate them, so one may still be lower."]}, "run_times": {"this_property": ["The learned potential PET-OMat, first guess at the structure, which DFT may not use (20 atoms): 11 s on 4 vCPUs (AMD EPYC).", "The learned potential PET-OMat, screening and relaxations of candidate slabs, 4 runs (at most 128 atoms): from 2.2 min (1 face) to 23 min (14 faces) on 16 vCPUs, summing to 31 min.", "r²SCAN relaxation in a fixed cell, 6 runs (cell with vacuum): from 31 s (40 atoms, 6 k-points, 7 steps) to 60 s (60 atoms, 6 k-points, 8 steps) on 16 vCPUs (AMD EPYC), summing to 4.5 min.", "r²SCAN single point, 8 runs (cell with vacuum): from 14 s (40 atoms, 6 k-points) to 56 s (60 atoms, 16 k-points) on 16 vCPUs (AMD EPYC), summing to 5.1 min.", "r²SCAN single point, 5 runs: from 20 s (20 atoms, 48 k-points) to 88 s (40 atoms, 6 k-points, cell with vacuum) on 4 vCPUs (AMD EPYC), summing to 3.7 min.", "r²SCAN single point with band energies, 3 runs (60 atoms, cell with vacuum): from 73 s (12 k-points, bands at 16 k-points) to 1.9 min (16 k-points, bands at 29 k-points) on 16 vCPUs (AMD EPYC), summing to 4.8 min.", "r²SCAN single point with band energies, 2 runs (20 atoms, 24 k-points, bands at 1 k-point): 15 to 20 s each on 4 vCPUs (AMD EPYC).", "HSE06 single point with band energies (20 atoms, 24 k-points, bands at 5 k-points): 33 s on 16 vCPUs (AMD EPYC).", "HSE06 single point, 3 runs (40 atoms, cell with vacuum): from 10 min (6 k-points) to 19 min (4 k-points) on 16 vCPUs (AMD EPYC), summing to 45 min.", "Together these used 25 vCPU-hours.", "These runs were for 3 cuts of its faces together."]}}